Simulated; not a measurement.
{"formula": "CaV2O5", "space_group": "Cmcm", "property": "electric field gradients and quadrupole couplings", "method": {"name": "r²SCAN+U (U = 1 eV on V)", "program": "dft", "known_error": "In our tests on 74 crystals, none a known magnet or with a U, 83 quadrupole couplings lay typically 10% from the measured ones, but small ones can be far off, and in four salts with nearly degenerate d orbitals Fe's Mössbauer splittings were mostly 1.6 to 3 times too large."}, "notes": ["The gradients are for atoms at rest. Vzz is the tensor's principal value of largest size. A coupling is the size of eQVzz/h, for the isotope's tabulated quadrupole moment Q (Stone, IAEA, INDC(NDS)-0833, 2021). A site's number counts its element's sites in the structure's order.", "The gradients are those of the magnetic state, whose order, uneven filling of the orbitals or slight distortion can give a site a gradient or an asymmetry that the structure's symmetry forbids. Where it makes a site's atoms differ, the largest is given. An NQR line leaves out the hyperfine field of that order, which would split it.", "The remaining notes are on the crystal's structure and ground state.", "r²SCAN+U can choose the wrong magnetic order, or give one to a crystal that really has none.", "A U can give moments to a compound with one d electron that really has none, as it does the metal SrVO₃, and VO₂, whose ions really pair."], "caution": "Some of these results are doubtful; see the notes after them.", "values": {"sites": {"Ca": {"Vzz_1e21_V_per_m2": -2.55, "asymmetry": 0.04, "isotope": "43Ca", "quadrupole_coupling_size_MHz": 2.52, "highest_NQR_line_MHz": 0.539}, "V": {"Vzz_1e21_V_per_m2": 7.94, "asymmetry": 0.44, "Vzz_axis": "towards a neighbouring O", "isotope": "51V", "quadrupole_coupling_size_MHz": 9.98, "highest_NQR_line_MHz": 2.09}, "O1": {"Vzz_1e21_V_per_m2": -6.28, "asymmetry": 0.51, "isotope": "17O", "quadrupole_coupling_size_MHz": 3.89, "highest_NQR_line_MHz": 1.12}, "O2": {"Vzz_1e21_V_per_m2": -1.09, "asymmetry": 0.58, "isotope": "17O", "quadrupole_coupling_size_MHz": 0.672, "highest_NQR_line_MHz": 0.191}, "O3": {"Vzz_1e21_V_per_m2": -2.79, "asymmetry": 0.93, "isotope": "17O", "quadrupole_coupling_size_MHz": 1.73, "highest_NQR_line_MHz": 0.463}}}, "structure": {"cell": {"a": 3.744, "b": 11.037, "c": 11.163}, "sites": [["Ca", "4c", 0, 0.1016, 0.25], ["V", "8f", 0, 0.203, 0.5962], ["O", "4c", 0, 0.7126, 0.25], ["O", "8f", 0, 0.0577, 0.6181], ["O", "8f", 0, 0.2389, 0.0749]], "relaxed_in": "r²SCAN+U (U = 1 eV on V)", "starting_structure": "a calculated one from the Alexandria database"}, "ground_state": {"method": "r²SCAN+U", "program": "dft", "energy_above_hull_meV_per_atom": 67, "magnetic_order": "antiferromagnetic"}, "notes_on_the_results": {"notes": ["By Löwdin's projections, V's d orbitals hold 3.26 electrons, and dxy + dx²−y² − (dxz + dyz)/2 − dz² is +0.38, with z along the axis of Vzz. These counts move charge from anions to cations, so they compare only between sites with like neighbours, and to about 0.03 electron. A positive imbalance makes Vzz more positive, but uneven p orbitals, which aren't counted, often outweigh it.", "Where the asymmetry is near 1, Vzz's sign and axis say little.", "The remaining notes are on the crystal's structure and ground state.", "The crystal lies 67 meV per atom above another structure of this formula, one from the Materials Project in space group Pmmn.", "The electrons with a U may settle in several states, and this is the lowest that a search found in this cell."]}, "run_times": {"this_property": ["r²SCAN+U single point with electric field gradients (16 atoms, 180 k-points, spin-polarised): 21 s on 16 vCPUs (AMD EPYC).", "r²SCAN+U single point (16 atoms, 180 k-points, spin-polarised): 28 s on 16 vCPUs (AMD EPYC).", "Together these used 13 vCPU-minutes."]}}